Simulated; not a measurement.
{"material": "amorphous SiO₂/largely crystalline HfO₂ with an oxide layer of 75% Sc and 25% Nb", "family": "dipole layers between amorphous silica and largely crystalline hafnia", "design": {"dopant": "Sc", "codopant": "Nb", "share": 25}, "added_cations_1e14_per_cm2": {"Nb": 1.81, "Sc": 5.44}, "method": "Learned potentials made this structure. NEP89 quenched the two films, and PET-MAD relaxed them, and then, with every mass set to 25 u, melted the middle of the stack at 5000 K, held it at 3200 K for 4.5 ps, cooled it to 1400 K in 9 ps and then to 100 K, and relaxed it. r²SCAN at 500 eV (PAW, Γ point, dipole correction) then relaxed it for up to 12 steps, towards 0.12 eV/Å. Atoms tagged 0 stayed where the potentials put them, and those tagged 2 moved as one body. The undoped stacks' and crystalline oxides' values were calculated beforehand in the DFT code, with the same PAW files. A threshold shift is the vacuum step of a blank, which is the same stack with a layer of HfO₂, less this stack's.", "check_against_measurements": "This method missed its check: for six elements, differences between mean shifts were 0.32 V off, where 0.25 was allowed and predicting no change gives 0.44. That supports a large change's direction, and not its size. The other quantities are unchecked. No measured shift was compared for Nb. Measured with Sc alone, in other stacks: −0.05 V for a whole film of its oxide, with fixed charge taken out (Adachi et al., ECS Transactions 11(4), 157, 2007).", "limits": "There is no silicon channel, gate metal or fixed charge, and the layer was put at the interface by hand. The potentials have no explicit long-range electrostatics. PET-MAD's energies favour large dipoles more than r²SCAN's do, so it probably exaggerates differences between layers. The slab's free faces can set its gap. The melt's height is fixed by an assumed volume for each oxide, which the added thickness mostly repeats.", "note": "This is one small glass. Its step scatters from glass to glass by 0.6 to 1.2 V, depending on the layer, so only the mean of many is a prediction. A state's shares are as the DFT code divides it among the atoms, and another division would give other shares.", "zero_of_the_shifts": "The blank only adds HfO₂ to HfO₂, which should shift nothing, yet its vacuum step lies 0.26 ± 0.05 V from that of the stack with no layer, for an unknown cause. So the zero of these shifts is unsure by about that much, and those from the blank were mostly more negative than the measured ones. This layer's mean shift is negative from the blank and positive from the stack with no layer, so the calculation doesn't show which way it moves a threshold.", "threshold_shift_of_all_cells_V": {"mean": -0.209, "standard_error": 0.058, "cells": 128, "mean_from_the_stack_with_no_layer": 0.055}, "r2SCAN": {"vacuum_step_hafnia_less_silica_eV": -1.656, "slab_gap_eV": 3.379, "highest_filled_state_shares": {"Si": 0.0, "O": 0.95, "Hf": 0.05, "Nb": 0.0, "Sc": 0.0}, "lowest_empty_state_shares": {"Si": 0.02, "O": 0.31, "Hf": 0.02, "Nb": 0.62, "Sc": 0.03}, "threshold_shift_V": -0.649, "largest_force_left_eV_per_angstrom": 0.081, "dopants": {"Nb": {"effective_coordination_number": 5.11, "oxygen_bond_angstrom": 1.972, "share_of_its_oxygens_on_Si": 0.45, "share_of_its_oxygens_on_Hf": 0.36}, "Sc": {"effective_coordination_number": 4.86, "oxygen_bond_angstrom": 2.062, "share_of_its_oxygens_on_Si": 0.32, "share_of_its_oxygens_on_Hf": 0.6}}, "Si_O_Si_bridges": 42, "oxygens_on_one_Si": 13, "O_O_bonds": 0}, "structure_from_the_learned_potentials": {"cell_angstrom": [10.5, 10.5, 29.0], "elements": "Si O Si Si Si O O Si O O Si O O O O O Si O Si O O O O Si O Si Si O O O O Si O O O Si Si Si O O O Si Si Si Si O Si O O O O O O Si O O Si O O O O O O O O O Si O O Si O O Hf Hf O O O O Hf O Hf O O O O O O O Hf O O O O Hf Hf O O O Hf Hf O O Hf Hf O O O Hf O O O O O O O Hf Hf O Hf O O O O O O O O Hf O Hf O Hf Hf O O Hf O Hf O Hf O Hf Hf O O O Nb O Nb Sc Sc O O O O O O O O Sc Sc Sc O O Sc O", "tags": "0001010000011000011101010110001101000011101101101010110000110100111010112122212111221112112122221221222122112211222122111122111212112112212211111111111111111111111111", "positions_angstrom": [[4.517, 4.554, 6.179], [3.075, 4.313, 6.872], [4.161, 9.939, 6.196], [7.23, 8.093, 14.937], [8.043, 7.101, 6.262], [4.212, 0.941, 10.203], [4.951, 3.144, 5.522], [3.866, 0.668, 8.677], [1.1, 3.578, 8.539], [8.564, 9.489, 8.628], [5.426, 1.963, 6.539], [0.236, 9.093, 10.072], [1.841, 0.44, 15.212], [9.339, 2.092, 8.267], [1.422, 2.11, 6.432], [8.844, 5.83, 5.665], [1.598, 0.598, 7.012], [2.875, 8.882, 16.815], [4.638, 0.44, 11.688], [3.901, 8.341, 14.515], [9.036, 8.365, 6.324], [5.198, 4.304, 11.295], [6.899, 2.22, 7.105], [10.093, 7.752, 14.296], [2.257, 0.732, 8.491], [4.98, 5.808, 10.825], [9.18, 8.738, 9.963], [7.51, 6.721, 7.759], [4.508, 1.939, 7.893], [8.569, 0.456, 6.37], [5.253, 6.864, 12.035], [9.951, 6.47, 11.496], [5.689, 4.797, 7.286], [3.59, 5.616, 19.828], [2.621, 10.382, 5.977], [6.006, 6.187, 8.058], [9.541, 4.578, 6.381], [8.461, 1.982, 6.886], [3.442, 5.947, 10.338], [5.967, 6.149, 9.638], [0.89, 5.976, 10.929], [9.264, 9.726, 7.16], [5.752, 3.33, 12.432], [2.368, 5.966, 11.551], [1.624, 3.633, 6.986], [2.155, 3.507, 14.765], [3.232, 4.42, 13.955], [5.227, 0.574, 5.724], [6.585, 8.72, 13.522], [0.638, 4.596, 6.121], [9.733, 2.651, 12.936], [5.017, 7.252, 7.337], [9.126, 7.096, 10.25], [7.312, 9.72, 12.37], [9.304, 4.631, 8.014], [4.519, 5.859, 5.188], [5.155, 7.275, 5.711], [0.322, 10.137, 7.205], [6.134, 7.021, 15.484], [5.906, 9.863, 11.53], [6.736, 7.377, 5.327], [2.61, 7.394, 12.336], [4.384, 8.617, 5.29], [4.37, 9.854, 7.836], [10.378, 7.637, 12.632], [9.487, 3.494, 10.442], [8.952, 3.676, 11.996], [8.979, 3.137, 5.864], [0.893, 0.198, 12.446], [10.008, 3.449, 8.899], [7.359, 3.525, 12.433], [9.225, 5.27, 12.272], [3.718, 2.926, 22.292], [0.186, 6.041, 17.103], [8.961, 1.515, 21.807], [3.72, 1.554, 23.766], [1.971, 4.044, 21.99], [3.576, 0.45, 19.331], [0.219, 2.929, 22.287], [8.934, 9.918, 19.106], [5.405, 1.584, 19.662], [0.328, 5.852, 19.13], [5.466, 1.515, 21.806], [3.716, 6.813, 23.737], [2.635, 4.658, 12.467], [2.341, 3.134, 17.866], [5.3, 2.705, 17.979], [1.973, 9.3, 21.978], [3.997, 4.271, 18.423], [5.148, 7.47, 17.798], [7.218, 4.374, 23.81], [10.31, 1.792, 15.438], [3.715, 4.371, 23.812], [0.222, 8.184, 22.258], [5.466, 5.522, 23.376], [8.967, 4.041, 21.995], [8.554, 6.527, 17.694], [3.724, 9.61, 23.796], [8.971, 0.259, 23.384], [1.931, 6.848, 19.627], [5.466, 4.042, 22.0], [0.22, 4.374, 23.805], [7.221, 8.18, 22.262], [3.807, 6.98, 16.177], [0.218, 6.814, 23.73], [5.464, 6.769, 21.784], [3.712, 2.886, 20.112], [8.78, 2.877, 16.229], [5.476, 9.298, 21.981], [1.971, 6.773, 21.78], [6.158, 10.459, 18.876], [5.421, 1.82, 12.132], [7.216, 1.556, 23.768], [0.223, 9.611, 23.796], [0.22, 1.555, 23.757], [8.921, 1.301, 19.694], [3.722, 8.181, 22.26], [7.216, 6.814, 23.739], [6.748, 5.883, 17.113], [3.741, 8.163, 20.004], [6.025, 5.188, 18.901], [0.052, 8.144, 17.62], [8.962, 6.77, 21.781], [7.225, 9.611, 23.801], [8.508, 1.782, 17.802], [0.17, 2.252, 20.048], [7.041, 1.762, 15.64], [1.97, 5.522, 23.369], [7.284, 4.28, 16.118], [7.216, 2.928, 22.293], [4.291, 0.004, 13.287], [9.19, 7.953, 19.212], [8.968, 5.522, 23.371], [0.492, 6.794, 15.205], [7.203, 7.799, 20.043], [5.473, 0.26, 23.385], [1.974, 1.517, 21.805], [10.045, 0.784, 13.663], [8.971, 9.299, 21.979], [1.974, 0.26, 23.382], [7.24, 2.362, 20.182], [2.042, 1.745, 19.415], [5.402, 6.869, 19.764], [5.192, 10.164, 16.542], [8.158, 0.283, 13.196], [0.427, 8.202, 20.212], [4.374, 8.416, 12.721], [7.698, 9.151, 16.029], [1.848, 2.145, 16.108], [7.049, 0.2, 16.995], [4.378, 9.453, 18.256], [10.337, 9.308, 14.729], [3.477, 9.471, 11.381], [10.203, 4.175, 16.689], [2.349, 6.264, 17.506], [8.292, 9.199, 11.233], [3.73, 1.883, 15.906], [3.346, 5.835, 14.648], [8.539, 7.288, 14.422], [5.537, 3.011, 15.933], [1.42, 9.109, 11.575], [3.784, 10.36, 15.227], [4.822, 3.718, 13.835], [4.714, 4.983, 16.658], [0.952, 9.583, 16.614], [1.264, 0.846, 17.711]]}, "structure_after_r2SCAN": {"cell_angstrom": [10.5, 10.5, 29.0], "elements": "Si O Si Si Si O O Si O O Si O O O O O Si O Si O O O O Si O Si Si O O O O Si O O O Si Si Si O O O Si Si Si Si O Si O O O O O O Si O O Si O O O O O O O O O Si O O Si O O Hf Hf O O O O Hf O Hf O O O O O O O Hf O O O O Hf Hf O O O Hf Hf O O Hf Hf O O O Hf O O O O O O O Hf Hf O Hf O O O O O O O O Hf O Hf O Hf Hf O O Hf O Hf O Hf O Hf Hf O O O Nb O Nb Sc Sc O O O O O O O O Sc Sc Sc O O Sc O", "tags": "0001010000011000011101010110001101000011101101101010110000110100111010112122212111221112112122221221222122112211222122111122111212112112212211111111111111111111111111", "positions_angstrom": [[4.517, 4.554, 6.179], [3.075, 4.313, 6.872], [4.161, 9.939, 6.196], [7.348, 8.172, 14.928], [8.043, 7.101, 6.262], [4.24, 0.94, 10.194], [4.951, 3.144, 5.522], [3.866, 0.668, 8.677], [1.1, 3.578, 8.539], [8.564, 9.489, 8.628], [5.426, 1.963, 6.539], [0.289, 9.112, 10.046], [2.002, 0.491, 15.218], [9.339, 2.092, 8.267], [1.422, 2.11, 6.432], [8.844, 5.83, 5.665], [1.598, 0.598, 7.012], [3.037, 8.968, 16.837], [4.706, 0.465, 11.676], [4.026, 8.395, 14.534], [9.036, 8.365, 6.324], [5.202, 4.332, 11.266], [6.899, 2.22, 7.105], [10.206, 7.846, 14.307], [2.257, 0.732, 8.491], [5.007, 5.847, 10.826], [9.225, 8.78, 9.964], [7.51, 6.721, 7.759], [4.508, 1.939, 7.893], [8.569, 0.456, 6.37], [5.307, 6.893, 12.04], [9.994, 6.538, 11.517], [5.689, 4.797, 7.286], [3.748, 5.702, 19.826], [2.621, 10.382, 5.977], [6.006, 6.187, 8.058], [9.541, 4.578, 6.381], [8.461, 1.982, 6.886], [3.47, 6.026, 10.349], [5.987, 6.174, 9.636], [0.934, 6.047, 10.949], [9.264, 9.726, 7.16], [5.786, 3.376, 12.401], [2.409, 6.038, 11.571], [1.624, 3.633, 6.986], [2.265, 3.563, 14.773], [3.322, 4.492, 13.96], [5.227, 0.574, 5.724], [6.685, 8.757, 13.508], [0.638, 4.596, 6.121], [9.752, 2.736, 12.978], [5.017, 7.252, 7.337], [9.151, 7.15, 10.282], [7.384, 9.783, 12.369], [9.304, 4.631, 8.014], [4.519, 5.859, 5.188], [5.155, 7.275, 5.711], [0.322, 10.137, 7.205], [6.268, 7.102, 15.499], [5.988, 9.908, 11.51], [6.736, 7.377, 5.327], [2.67, 7.461, 12.363], [4.384, 8.617, 5.29], [4.37, 9.854, 7.836], [10.446, 7.709, 12.641], [9.51, 3.515, 10.448], [8.984, 3.736, 11.997], [8.979, 3.137, 5.864], [0.926, 0.274, 12.412], [10.008, 3.449, 8.899], [7.388, 3.59, 12.403], [9.272, 5.325, 12.277], [3.893, 3.016, 22.299], [0.324, 6.147, 17.119], [9.136, 1.605, 21.813], [3.895, 1.643, 23.773], [2.146, 4.134, 21.996], [3.743, 0.544, 19.34], [0.394, 3.019, 22.294], [9.092, 10.021, 19.134], [5.579, 1.672, 19.67], [0.472, 5.975, 19.147], [5.642, 1.605, 21.813], [3.891, 6.903, 23.744], [2.69, 4.738, 12.488], [2.518, 3.21, 17.862], [5.468, 2.771, 17.969], [2.148, 9.39, 21.985], [4.175, 4.344, 18.437], [5.302, 7.54, 17.813], [7.394, 4.464, 23.817], [10.46, 1.847, 15.438], [3.89, 4.461, 23.819], [0.397, 8.273, 22.265], [5.642, 5.612, 23.383], [9.142, 4.13, 22.002], [8.702, 6.636, 17.701], [3.9, 9.699, 23.803], [9.147, 0.349, 23.391], [2.097, 6.947, 19.635], [5.642, 4.131, 22.007], [0.396, 4.464, 23.812], [7.396, 8.27, 22.269], [3.951, 7.044, 16.197], [0.393, 6.903, 23.737], [5.639, 6.858, 21.791], [3.891, 2.979, 20.118], [8.936, 2.968, 16.207], [5.651, 9.388, 21.988], [2.146, 6.863, 21.787], [6.316, 10.547, 18.883], [5.456, 1.87, 12.096], [7.391, 1.645, 23.774], [0.398, 9.701, 23.803], [0.396, 1.644, 23.764], [9.097, 1.416, 19.688], [3.898, 8.271, 22.266], [7.391, 6.904, 23.745], [6.913, 5.971, 17.119], [3.914, 8.251, 20.02], [6.188, 5.267, 18.902], [0.188, 8.245, 17.632], [9.138, 6.86, 21.788], [7.4, 9.7, 23.808], [8.697, 1.876, 17.787], [0.347, 2.356, 20.052], [7.192, 1.856, 15.642], [2.145, 5.612, 23.376], [7.421, 4.37, 16.125], [7.391, 3.017, 22.3], [4.402, 0.037, 13.29], [9.351, 8.051, 19.24], [9.143, 5.611, 23.378], [0.635, 6.916, 15.218], [7.363, 7.881, 20.052], [5.649, 0.349, 23.392], [2.15, 1.607, 21.811], [10.108, 0.858, 13.658], [9.146, 9.388, 21.986], [2.149, 0.349, 23.389], [7.411, 2.46, 20.177], [2.215, 1.837, 19.41], [5.565, 6.942, 19.772], [5.353, 10.244, 16.556], [8.215, 0.353, 13.212], [0.605, 8.31, 20.219], [4.442, 8.447, 12.733], [7.832, 9.254, 15.991], [2.015, 2.192, 16.11], [7.205, 0.294, 16.996], [4.541, 9.54, 18.274], [10.444, 9.406, 14.719], [3.537, 9.522, 11.41], [10.322, 4.29, 16.69], [2.474, 6.364, 17.508], [8.391, 9.295, 11.245], [3.885, 1.944, 15.903], [3.47, 5.896, 14.668], [8.662, 7.355, 14.447], [5.692, 3.107, 15.931], [1.472, 9.18, 11.554], [3.944, 10.414, 15.244], [4.892, 3.78, 13.812], [4.858, 5.067, 16.668], [1.108, 9.66, 16.613], [1.433, 0.916, 17.72]]}, "run_times": ["melt and quench of 2 cells with the learned potential PET-MAD, 64 runs (166 atoms): 2,977 to 4,756 s each on 4 vCPUs (AMD EPYC, Intel Xeon).", "r²SCAN relaxation, 128 runs (166 atoms): 106 to 1,069 s each on 16 vCPUs (AMD EPYC, Intel Xeon).", "HSE06 single point, 4 runs (166 atoms): 467 to 502 s each on 16 vCPUs (AMD EPYC)."]}